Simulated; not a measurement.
{"formula": "Na2Y2HfS6", "space_group": "C2/m", "property": "spin–orbit splittings at the band edges", "method": {"name": "r²SCAN with spin–orbit coupling", "program": "dft", "known_error": "In our tests on 11 semiconductors with no atom heavier than tellurium, r²SCAN's split-off energies were typically 5% under the measured ones (in Carrier and Wei, arXiv:cond-mat/0403409), while its gaps are usually too narrow, and its spin splittings have had only one test against measurement (Sakano et al., arXiv:1205.3005)."}, "notes": ["The bands, and so the gap, were made self-consistent with spin–orbit coupling, with no atom moved.", "The crystal has an inversion, which with time reversal keeps every level twofold, so no band's spins are split.", "Coordinates of k are in the reciprocal axes of the conventional cell.", "The remaining notes are on the crystal's structure and ground state.", "The gap in r²SCAN is typically 20 to 30% too narrow, by our tests."], "structure": {"cell": {"a": 6.761, "b": 11.577, "c": 7.036, "beta": 108.66}, "sites": [["Na", "4g", 0, 0.1693, 0], ["Y", "4h", 0, 0.3341, 0.5], ["Hf", "2c", 0, 0, 0.5], ["S", "4i", 0.2378, 0, 0.2813], ["S", "8j", 0.2304, 0.1587, 0.7201]], "relaxed_in": "r²SCAN", "starting_structure": "a calculated one from the Alexandria database"}, "values": {"r²SCAN_gap_without_the_coupling_eV": 2.4, "r²SCAN_gap_with_the_coupling_eV": 2.36, "valence_top_at": "Γ", "conduction_bottom_at": "zone-boundary point k = (0, 1, 0)", "valence_split_off_energy_eV": 0.13, "valence_spin_splitting_meV": 0, "valence_spin_splitting_coefficient_α_eV_Å": 0, "conduction_spin_splitting_meV": 0, "conduction_spin_splitting_coefficient_α_eV_Å": 0}, "ground_state": {"method": "r²SCAN", "program": "dft", "energy_above_hull_meV_per_atom": 11, "magnetic_order": "none"}, "notes_on_the_results": {"notes": ["Without the coupling, the valence edge at Γ has three levels within 230 meV. With it, the second pair of levels there lies 83 meV lower than the first, and the third 285 meV lower. That fits one threefold level which the crystal field has split, with a split-off energy of 134 meV, though the levels' orbitals weren't examined.", "Without the coupling, the conduction edge isn't a threefold level that lies clear of the other bands, so it gets no split-off energy."]}, "run_times": {"this_property": ["r²SCAN+SOC single point with band energies (11 atoms, 32 k-points, with a search for the band edges over many further k-points): 20 s on 16 vCPUs (AMD EPYC)."]}}